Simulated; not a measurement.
{"formula": "Rh2CrSi", "space_group": "I4/mmm", "property": "altermagnetism and spin splitting", "method": {"name": "r²SCAN", "program": "dft", "known_error": "Its classing of a given order agreed with a second analysis for all 137 antiferromagnets in our tests, so it is as sure as the calculated order and structure."}, "notes": ["The remaining notes are on the crystal's structure and ground state.", "r²SCAN can give a metal moments that are too large, or that the real one lacks, and can choose the wrong order."], "structure": {"cell": {"a": 3.898, "c": 6.868}, "sites": [["Rh", "4d", 0, 0.5, 0.25], ["Cr", "2a", 0, 0, 0], ["Si", "2b", 0, 0, 0.5]], "relaxed_in": "r²SCAN", "starting_structure": "a calculated one from the Alexandria database"}, "values": {"is_altermagnet": false, "largest_spin_moment_within_a_sphere_μB": 2.74}, "ground_state": {"method": "r²SCAN", "program": "dft", "energy_above_hull_meV_per_atom": 0, "magnetic_order": "antiferromagnetic"}, "notes_on_the_results": {"notes": ["In the calculated order, spins are parallel out to 3.90 Å, and opposed in all of the Cr–Cr pairs at 4.40 Å and in none at 5.51 Å. The real crystal's pattern can be another.", "It isn't an altermagnet, since a translation takes one spin's atoms to the other's, which makes the two spins' bands the same at every k-point. None of the orders that were searched is one."]}}